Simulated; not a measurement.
{"formula": "Ga8As7P", "space_group": "F-43m", "property": "surface energy and band edges", "of": {"face": "(3 1 1)", "terminations": ["4 As, with 4 Ga at 0.43 Å beneath it as cut", "4 Ga, with As3P at 0.42 Å beneath it as cut"]}, "method": {"name": "r²SCAN on a slab", "program": "dft"}, "notes": ["The cut breaks 10.4 Ga–As (2.44 to 2.46 Å) and 0.9 Ga–P (2.40 Å) bonds per nm², for the two new faces together.", "The slab's two sides differ, so its energy and stress are their means, and any pair of numbers is in the order of the terminations.", "The slab is bare and stoichiometric. A learned potential (PET-OMat) chose its cut.", "The remaining notes are on the crystal's structure and ground state.", "The gap in r²SCAN is typically 20 to 30% too narrow, by our tests."], "caution": "Some of these results are doubtful; see the notes after them.", "values": {"mean_surface_energy_J_per_m2": null, "ionisation_energy_eV": null, "electron_affinity_eV": null}, "structure": {"cell": {"a": 11.278}, "sites": [["Ga", "16e", 0.1251, 0.1251, 0.1251], ["Ga", "16e", 0.6227, 0.6227, 0.6227], ["As", "4a", 0, 0, 0], ["As", "24g", -0.0001, 0.25, 0.25], ["P", "4b", 0.5, 0.5, 0.5]], "relaxed_in": "r²SCAN", "starting_structure": "an ordered model of a disordered alloy, made by putting other elements into a structure from the Materials Project or the Crystallography Open Database and relaxing it with the learned potential PET-OMat", "slab": {"atoms": 96, "thickness_A": 20.4, "surface_cell": {"a": 7.97, "b": 13.81, "gamma": 106.8}}}, "ground_state": {"method": "r²SCAN", "program": "dft", "energy_above_hull_meV_per_atom": 3, "magnetic_order": "none"}, "notes_on_the_results": {"notes": ["As cut, the slab has an electric field inside, from a polar cut or from charge that passes between its sides, and it wasn't relaxed. Another termination of this face needn't have one. Such a field tilts a slab's levels, and makes its energy depend on its thickness. So its figures are unreliable, and none is given as a value."], "on_the_method": {"known_error": "None applies, since it gives no value."}}, "run_times": {"this_property": ["The learned potential PET-OMat, first guess at the structure, which DFT may not use (16 atoms): 8 s on 4 vCPUs (AMD EPYC).", "The learned potential PET-OMat, screening and relaxations of candidate slabs, 4 runs (at most 128 atoms): from 94 s (1 face) to 2.9 min (7 faces) on 16 vCPUs (AMD EPYC), summing to 7.9 min.", "r²SCAN single point, 17 runs: from 13 s (32 atoms, 9 k-points, cell with vacuum) to 6.0 min (96 atoms, 28 k-points, cell with vacuum) on 16 vCPUs (AMD EPYC), summing to 26 min.", "r²SCAN single point, 7 runs: from 23 s (16 atoms, 36 k-points) to 2.9 min (16 atoms, 490 k-points) on 4 vCPUs (AMD EPYC), summing to 6.7 min.", "r²SCAN relaxation in a fixed cell, 4 runs (cell with vacuum): from 24 s (32 atoms, 9 k-points, 4 steps) to 1.7 min (80 atoms, 6 k-points, 5 steps) on 16 vCPUs (AMD EPYC), summing to 3.4 min.", "r²SCAN single point with band energies, 2 runs (cell with vacuum): 71 s (48 atoms, 9 k-points, bands at 16 k-points) and 2.9 min (80 atoms, 6 k-points, bands at 14 k-points) on 16 vCPUs (AMD EPYC).", "r²SCAN single point with band energies, 2 runs (16 atoms, bands at 1 k-point): 10 s (3×3×3 k-mesh) and 13 s (4×4×4 k-mesh) on 4 vCPUs (AMD EPYC).", "HSE06 single point (16 atoms, 4×4×4 k-mesh): 37 s on 16 vCPUs (AMD EPYC).", "HSE06 single point, 2 runs (4 k-points, cell with vacuum): 9.0 min (32 atoms) and 33 min (48 atoms) on 16 vCPUs (AMD EPYC).", "Together these used 23 vCPU-hours.", "These runs were for 6 cuts of its faces together."]}}